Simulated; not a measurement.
{"formula": "ZnMnF5", "space_group": "P2_1/c", "property": "electric field gradients and quadrupole couplings", "method": {"name": "r²SCAN+U (U = 1.7 eV on Mn)", "program": "dft", "known_error": "In our tests on 74 crystals, none a known magnet or with a U, 83 quadrupole couplings lay typically 10% from the measured ones, but small ones can be far off, and in four salts with nearly degenerate d orbitals Fe's Mössbauer splittings were mostly 1.6 to 3 times too large."}, "notes": ["The gradients are for atoms at rest. Vzz is the tensor's principal value of largest size. A coupling is the size of eQVzz/h, for the isotope's tabulated quadrupole moment Q (Stone, IAEA, INDC(NDS)-0833, 2021). A site's number counts its element's sites in the structure's order.", "The gradients are those of the magnetic state, whose order, uneven filling of the orbitals or slight distortion can give a site a gradient or an asymmetry that the structure's symmetry forbids. Where it makes a site's atoms differ, the largest is given. An NQR line leaves out the hyperfine field of that order, which would split it.", "The remaining notes are on the crystal's structure and ground state.", "In our tests on five chlorides and bromides, the gap in r²SCAN with a U was up to 1.5 eV too narrow. We have tested no fluoride, whose gap may be several eV too narrow.", "r²SCAN+U can choose the wrong magnetic order, or give one to a crystal that really has none."], "caution": "Some of these results are doubtful; see the notes after them.", "structure": {"cell": {"a": 5.005, "b": 9.478, "c": 7.756, "beta": 110.43}, "sites": [["Zn", "4e", 0.0264, 0.0124, 0.2268], ["Mn", "4e", 0.3873, 0.2409, 0.6272], ["F", "4e", 0.0781, 0.1215, 0.6136], ["F", "4e", 0.1412, 0.112, 1.0081], ["F", "4e", 0.3038, 0.6411, 0.3455], ["F", "4e", 0.3131, 0.161, 0.3589], ["F", "4e", 0.3752, 0.6019, 0.7487]], "relaxed_in": "r²SCAN+U (U = 1.7 eV on Mn)", "starting_structure": "a calculated one from the Materials Project"}, "values": {"sites": {"Zn": {"Vzz_1e21_V_per_m2": 3.04, "asymmetry": 0.19, "isotope": "67Zn", "quadrupole_coupling_size_MHz": 8.98, "highest_NQR_line_MHz": 2.67}, "Mn": {"Vzz_1e21_V_per_m2": -5.31, "asymmetry": 0.18, "Vzz_axis": "at 89° to its shortest bond (to F)", "isotope": "55Mn", "quadrupole_coupling_size_MHz": 42.4, "highest_NQR_line_MHz": 12.6}, "F1": {"Vzz_1e21_V_per_m2": 12.7, "asymmetry": 0.32}, "F2": {"Vzz_1e21_V_per_m2": 10.3, "asymmetry": 0.84}, "F3": {"Vzz_1e21_V_per_m2": 15.5, "asymmetry": 0.11}, "F4": {"Vzz_1e21_V_per_m2": -7.74, "asymmetry": 0.44}, "F5": {"Vzz_1e21_V_per_m2": 13.6, "asymmetry": 0.28}}}, "ground_state": {"method": "r²SCAN+U", "program": "dft", "energy_above_hull_meV_per_atom": 34, "magnetic_order": "antiferromagnetic"}, "notes_on_the_results": {"notes": ["By Löwdin's projections, Mn's d orbitals hold 4.85 electrons, and dxy + dx²−y² − (dxz + dyz)/2 − dz² is −0.51, with z along the axis of Vzz. These counts move charge from anions to cations, so they compare only between sites with like neighbours, and to about 0.03 electron. A positive imbalance makes Vzz more positive, but uneven p orbitals, which aren't counted, often outweigh it.", "Where the asymmetry is near 1, Vzz's sign and axis say little.", "The remaining notes are on the crystal's structure and ground state.", "The electrons with a U may settle in several states, and this is the lowest that a search found in this cell."]}, "run_times": {"this_property": ["r²SCAN+U single point with electric field gradients (56 atoms, 60 k-points, spin-polarised): 99 s on 16 vCPUs (Intel Xeon).", "r²SCAN+U single point (56 atoms, 60 k-points, spin-polarised): 3.4 min on 16 vCPUs (Intel Xeon).", "Together these used 81 vCPU-minutes."]}}